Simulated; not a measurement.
{"series": "A free film of a compound in the phase polar orthorhombic (Pca2₁) with (001) faces, 6 layers of cations thick, in a 1×2 cell, at its crystal's own lattice, with 2 × (OH⁻ added on the polarisation's positive face and H⁺ added on its negative one) in the cell, doped with 1 × (2 La for the host's cation and 1 O vacancy) in the cell", "what_changes": "the compound", "about": "These values are gathered from the members' own records, and the series may have further members that aren't given here. A pair of members is compared in the methods that have both. The methods disagree on it if two put it in opposite orders, each by more than any stated margin, and it's otherwise too close to tell if one is within that margin. Signs are counted likewise. A percentage is null where the mean size is within the margin. Agreement between methods doesn't show that they're right.", "quantities": [{"quantity": "the segregation energy from the middle to the top layer, in eV for each atom of the first-named dopant", "methods_and_checks": ["Single points, in VASP unless another code is named, on r²SCAN+rVV10 structures that the learned potential PET-MAD searched, at 0 K with static nuclei. One-shot HSE06 is HSE06's energy and levels on r²SCAN+rVV10's orbitals, without self-consistency. Each member is in the lowest form that was found to keep its phase and its dopants' depth, and their sites in those needn't be alike. r²SCAN+rVV10's segregation energies, against 4 estimated from annealed surfaces (Y in ZrO2 and Al2O3, Ca in MgO and Mg in Al2O3): 143% off on average (our mark is 50%), and 3 are too large in size; 4 of 4 have the right sign. This missed our marks. Their trends across dopants, and the solution energies, are unchecked. A search with twice the effort, from another seed, found a lower form, by over 0.05 eV a cell, in 3 of 35 of the dopants' depths that keep their phase. The largest gain was 1.05 eV a cell, or 70% of their mean solution energy."], "members": [{"member": "HfO2", "note": "Its record lists doubts. With the dopants in the middle, the bonds of a face's layer change by 0.50 Å, though the film passes our mark, so the values that count from it include that rearrangement. Its top is the polarisation's negative face.", "r²SCAN+rVV10": -1.071, "r²SCAN": -1.026, "PBEsol": -0.85, "LDA": -0.891, "one-shot HSE06": -0.961}, {"member": "ZrO2", "note": "Its record lists doubts. With the dopants in the middle, the bonds of a face's layer change by 0.50 Å, though the film passes our mark, so the values that count from it include that rearrangement. Its top is the polarisation's negative face.", "r²SCAN+rVV10": -0.85, "r²SCAN": -0.821, "PBEsol": -0.682, "LDA": -0.715, "one-shot HSE06": -0.796}, {"member": "Hf0.5Zr0.5O2", "note": "Its record lists doubts. With the dopants in the middle, the bonds of a face's layer change by 0.49 Å, though the film passes our mark, so the values that count from it include that rearrangement. Its top is the polarisation's negative face.", "r²SCAN+rVV10": -0.928, "r²SCAN": -0.889, "PBEsol": -0.752, "LDA": -0.787, "one-shot HSE06": -0.864}], "agreement": {"margin": 0.03, "all methods": {"on_each_member's_sign": {"agree": 3, "disagree": 0}, "on_each_pair's_order": {"agree": 3, "disagree": 0}}, "r²SCAN against r²SCAN+rVV10": {"on_each_member's_sign": {"agree": 3, "disagree": 0}, "on_each_pair's_order": {"agree": 3, "disagree": 0}, "mean_difference": 0.0377, "mean_absolute_difference_as_percent_of_the_mean_size": 4.0, "mean_absolute_difference_in_changes_between_members_as_percent_of_their_mean_size": 7.2}, "PBEsol against r²SCAN+rVV10": {"on_each_member's_sign": {"agree": 3, "disagree": 0}, "on_each_pair's_order": {"agree": 3, "disagree": 0}, "mean_difference": 0.188, "mean_absolute_difference_as_percent_of_the_mean_size": 19.8, "mean_absolute_difference_in_changes_between_members_as_percent_of_their_mean_size": 24.0}, "LDA against r²SCAN+rVV10": {"on_each_member's_sign": {"agree": 3, "disagree": 0}, "on_each_pair's_order": {"agree": 3, "disagree": 0}, "mean_difference": 0.152, "mean_absolute_difference_as_percent_of_the_mean_size": 16.0, "mean_absolute_difference_in_changes_between_members_as_percent_of_their_mean_size": 20.4}, "one-shot HSE06 against r²SCAN+rVV10": {"on_each_member's_sign": {"agree": 3, "disagree": 0}, "on_each_pair's_order": {"agree": 3, "disagree": 0}, "mean_difference": 0.076, "mean_absolute_difference_as_percent_of_the_mean_size": 8.0, "mean_absolute_difference_in_changes_between_members_as_percent_of_their_mean_size": 25.3}}}, {"quantity": "the segregation energy from the middle to the bottom layer, in eV for each atom of the first-named dopant", "methods_and_checks": ["Single points, in VASP unless another code is named, on r²SCAN+rVV10 structures that the learned potential PET-MAD searched, at 0 K with static nuclei. One-shot HSE06 is HSE06's energy and levels on r²SCAN+rVV10's orbitals, without self-consistency. Each member is in the lowest form that was found to keep its phase and its dopants' depth, and their sites in those needn't be alike. r²SCAN+rVV10's segregation energies, against 4 estimated from annealed surfaces (Y in ZrO2 and Al2O3, Ca in MgO and Mg in Al2O3): 143% off on average (our mark is 50%), and 3 are too large in size; 4 of 4 have the right sign. This missed our marks. Their trends across dopants, and the solution energies, are unchecked. A search with twice the effort, from another seed, found a lower form, by over 0.05 eV a cell, in 3 of 35 of the dopants' depths that keep their phase. The largest gain was 1.05 eV a cell, or 70% of their mean solution energy."], "members": [{"member": "HfO2", "note": "Its record lists doubts. With the dopants in the middle, the bonds of a face's layer change by 0.50 Å, though the film passes our mark, so the values that count from it include that rearrangement. Its top is the polarisation's negative face.", "r²SCAN+rVV10": -1.038, "r²SCAN": -0.991, "PBEsol": -0.817, "LDA": -0.84, "one-shot HSE06": -0.89}, {"member": "ZrO2", "note": "Its record lists doubts. With the dopants in the middle, the bonds of a face's layer change by 0.50 Å, though the film passes our mark, so the values that count from it include that rearrangement. Its top is the polarisation's negative face.", "r²SCAN+rVV10": -0.87, "r²SCAN": -0.837, "PBEsol": -0.675, "LDA": -0.7, "one-shot HSE06": -0.762}, {"member": "Hf0.5Zr0.5O2", "note": "Its record lists doubts. With the dopants in the middle, the bonds of a face's layer change by 0.49 Å, though the film passes our mark, so the values that count from it include that rearrangement. Its top is the polarisation's negative face.", "r²SCAN+rVV10": -0.975, "r²SCAN": -0.93, "PBEsol": -0.769, "LDA": -0.799, "one-shot HSE06": -0.838}], "agreement": {"margin": 0.03, "all methods": {"on_each_member's_sign": {"agree": 3, "disagree": 0}, "on_each_pair's_order": {"agree": 3, "disagree": 0}}, "r²SCAN against r²SCAN+rVV10": {"on_each_member's_sign": {"agree": 3, "disagree": 0}, "on_each_pair's_order": {"agree": 3, "disagree": 0}, "mean_difference": 0.0417, "mean_absolute_difference_as_percent_of_the_mean_size": 4.3, "mean_absolute_difference_in_changes_between_members_as_percent_of_their_mean_size": 8.3}, "PBEsol against r²SCAN+rVV10": {"on_each_member's_sign": {"agree": 3, "disagree": 0}, "on_each_pair's_order": {"agree": 3, "disagree": 0}, "mean_difference": 0.207, "mean_absolute_difference_as_percent_of_the_mean_size": 21.6, "mean_absolute_difference_in_changes_between_members_as_percent_of_their_mean_size": 15.5}, "LDA against r²SCAN+rVV10": {"on_each_member's_sign": {"agree": 3, "disagree": 0}, "on_each_pair's_order": {"agree": 3, "disagree": 0}, "mean_difference": 0.181, "mean_absolute_difference_as_percent_of_the_mean_size": 18.9, "mean_absolute_difference_in_changes_between_members_as_percent_of_their_mean_size": 16.7}, "one-shot HSE06 against r²SCAN+rVV10": {"on_each_member's_sign": {"agree": 3, "disagree": 0}, "on_each_pair's_order": {"agree": 3, "disagree": 0}, "mean_difference": 0.131, "mean_absolute_difference_as_percent_of_the_mean_size": 13.6, "mean_absolute_difference_in_changes_between_members_as_percent_of_their_mean_size": 23.8}}}, {"quantity": "the solution energy in the middle, against the dopants' and the host's own compounds, in eV for each atom of the first-named dopant", "methods_and_checks": ["Single points, in VASP unless another code is named, on r²SCAN+rVV10 structures that the learned potential PET-MAD searched, at 0 K with static nuclei. One-shot HSE06 is HSE06's energy and levels on r²SCAN+rVV10's orbitals, without self-consistency. Each member is in the lowest form that was found to keep its phase and its dopants' depth, and their sites in those needn't be alike. r²SCAN+rVV10's segregation energies, against 4 estimated from annealed surfaces (Y in ZrO2 and Al2O3, Ca in MgO and Mg in Al2O3): 143% off on average (our mark is 50%), and 3 are too large in size; 4 of 4 have the right sign. This missed our marks. Their trends across dopants, and the solution energies, are unchecked. A search with twice the effort, from another seed, found a lower form, by over 0.05 eV a cell, in 3 of 35 of the dopants' depths that keep their phase. The largest gain was 1.05 eV a cell, or 70% of their mean solution energy."], "members": [{"member": "HfO2", "note": "Its record lists doubts. With the dopants in the middle, the bonds of a face's layer change by 0.50 Å, though the film passes our mark, so the values that count from it include that rearrangement. Its top is the polarisation's negative face.", "r²SCAN+rVV10": 0.188, "r²SCAN": 0.155, "PBEsol": 0.058, "LDA": 0.017, "one-shot HSE06": 0.074}, {"member": "ZrO2", "note": "Its record lists doubts. With the dopants in the middle, the bonds of a face's layer change by 0.50 Å, though the film passes our mark, so the values that count from it include that rearrangement. Its top is the polarisation's negative face.", "r²SCAN+rVV10": 0.126, "r²SCAN": 0.096, "PBEsol": -0.006, "LDA": -0.036, "one-shot HSE06": 0.008}, {"member": "Hf0.5Zr0.5O2", "note": "Its record lists doubts. With the dopants in the middle, the bonds of a face's layer change by 0.49 Å, though the film passes our mark, so the values that count from it include that rearrangement. Its top is the polarisation's negative face.", "r²SCAN+rVV10": 0.177, "r²SCAN": 0.144, "PBEsol": 0.046, "LDA": 0.014, "one-shot HSE06": 0.061}], "agreement": {"margin": 0.03, "all methods": {"on_each_member's_sign": {"agree": 0, "disagree": 1, "too_close_to_tell": 2}, "on_each_pair's_order": {"agree": 2, "disagree": 0, "too_close_to_tell": 1}}, "r²SCAN against r²SCAN+rVV10": {"on_each_member's_sign": {"agree": 3, "disagree": 0}, "on_each_pair's_order": {"agree": 2, "disagree": 0, "too_close_to_tell": 1}, "mean_difference": -0.032, "mean_absolute_difference_as_percent_of_the_mean_size": 19.6, "mean_absolute_difference_in_changes_between_members_as_percent_of_their_mean_size": 4.8}, "PBEsol against r²SCAN+rVV10": {"on_each_member's_sign": {"agree": 2, "disagree": 0, "too_close_to_tell": 1}, "on_each_pair's_order": {"agree": 2, "disagree": 0, "too_close_to_tell": 1}, "mean_difference": -0.131, "mean_absolute_difference_as_percent_of_the_mean_size": 80.0, "mean_absolute_difference_in_changes_between_members_as_percent_of_their_mean_size": 3.2}, "LDA against r²SCAN+rVV10": {"on_each_member's_sign": {"agree": 0, "disagree": 1, "too_close_to_tell": 2}, "on_each_pair's_order": {"agree": 2, "disagree": 0, "too_close_to_tell": 1}, "mean_difference": -0.165, "mean_absolute_difference_as_percent_of_the_mean_size": 101.0, "mean_absolute_difference_in_changes_between_members_as_percent_of_their_mean_size": 14.5}, "one-shot HSE06 against r²SCAN+rVV10": {"on_each_member's_sign": {"agree": 2, "disagree": 0, "too_close_to_tell": 1}, "on_each_pair's_order": {"agree": 2, "disagree": 0, "too_close_to_tell": 1}, "mean_difference": -0.116, "mean_absolute_difference_as_percent_of_the_mean_size": 70.9, "mean_absolute_difference_in_changes_between_members_as_percent_of_their_mean_size": 6.5}}}, {"quantity": "the solution energy in the top layer, against the dopants' and the host's own compounds, in eV for each atom of the first-named dopant", "methods_and_checks": ["Single points, in VASP unless another code is named, on r²SCAN+rVV10 structures that the learned potential PET-MAD searched, at 0 K with static nuclei. One-shot HSE06 is HSE06's energy and levels on r²SCAN+rVV10's orbitals, without self-consistency. Each member is in the lowest form that was found to keep its phase and its dopants' depth, and their sites in those needn't be alike. r²SCAN+rVV10's segregation energies, against 4 estimated from annealed surfaces (Y in ZrO2 and Al2O3, Ca in MgO and Mg in Al2O3): 143% off on average (our mark is 50%), and 3 are too large in size; 4 of 4 have the right sign. This missed our marks. Their trends across dopants, and the solution energies, are unchecked. A search with twice the effort, from another seed, found a lower form, by over 0.05 eV a cell, in 3 of 35 of the dopants' depths that keep their phase. The largest gain was 1.05 eV a cell, or 70% of their mean solution energy."], "members": [{"member": "HfO2", "note": "Its record lists doubts. With the dopants in the middle, the bonds of a face's layer change by 0.50 Å, though the film passes our mark, so the values that count from it include that rearrangement. Its top is the polarisation's negative face.", "r²SCAN+rVV10": -0.883, "r²SCAN": -0.871, "PBEsol": -0.792, "LDA": -0.874, "one-shot HSE06": -0.887}, {"member": "ZrO2", "note": "Its record lists doubts. With the dopants in the middle, the bonds of a face's layer change by 0.50 Å, though the film passes our mark, so the values that count from it include that rearrangement. Its top is the polarisation's negative face.", "r²SCAN+rVV10": -0.724, "r²SCAN": -0.725, "PBEsol": -0.689, "LDA": -0.751, "one-shot HSE06": -0.788}, {"member": "Hf0.5Zr0.5O2", "note": "Its record lists doubts. With the dopants in the middle, the bonds of a face's layer change by 0.49 Å, though the film passes our mark, so the values that count from it include that rearrangement. Its top is the polarisation's negative face.", "r²SCAN+rVV10": -0.751, "r²SCAN": -0.744, "PBEsol": -0.707, "LDA": -0.773, "one-shot HSE06": -0.803}], "agreement": {"margin": 0.03, "all methods": {"on_each_member's_sign": {"agree": 3, "disagree": 0}, "on_each_pair's_order": {"agree": 2, "disagree": 0, "too_close_to_tell": 1}}, "r²SCAN against r²SCAN+rVV10": {"on_each_member's_sign": {"agree": 3, "disagree": 0}, "on_each_pair's_order": {"agree": 2, "disagree": 0, "too_close_to_tell": 1}, "mean_difference": 0.006, "mean_absolute_difference_as_percent_of_the_mean_size": 0.8, "mean_absolute_difference_in_changes_between_members_as_percent_of_their_mean_size": 8.2}, "PBEsol against r²SCAN+rVV10": {"on_each_member's_sign": {"agree": 3, "disagree": 0}, "on_each_pair's_order": {"agree": 2, "disagree": 0, "too_close_to_tell": 1}, "mean_difference": 0.0567, "mean_absolute_difference_as_percent_of_the_mean_size": 7.2, "mean_absolute_difference_in_changes_between_members_as_percent_of_their_mean_size": 35.2}, "LDA against r²SCAN+rVV10": {"on_each_member's_sign": {"agree": 3, "disagree": 0}, "on_each_pair's_order": {"agree": 2, "disagree": 0, "too_close_to_tell": 1}, "mean_difference": -0.0133, "mean_absolute_difference_as_percent_of_the_mean_size": 2.5, "mean_absolute_difference_in_changes_between_members_as_percent_of_their_mean_size": 22.6}, "one-shot HSE06 against r²SCAN+rVV10": {"on_each_member's_sign": {"agree": 3, "disagree": 0}, "on_each_pair's_order": {"agree": 2, "disagree": 0, "too_close_to_tell": 1}, "mean_difference": -0.04, "mean_absolute_difference_as_percent_of_the_mean_size": 5.1, "mean_absolute_difference_in_changes_between_members_as_percent_of_their_mean_size": 37.7}}}, {"quantity": "the change in the top's vacuum level over the bottom's, with the dopants in the top layer, in eV", "methods_and_checks": ["Single points, in VASP unless another code is named, on r²SCAN+rVV10 structures that the learned potential PET-MAD searched, at 0 K with static nuclei. One-shot HSE06 is HSE06's energy and levels on r²SCAN+rVV10's orbitals, without self-consistency. Each member is in the lowest form that was found to keep its phase and its dopants' depth, and their sites in those needn't be alike. It hasn't been checked against measurements. A search with twice the effort, from another seed, found a lower form, by over 0.05 eV a cell, in 3 of 35 of the dopants' depths that keep their phase. The largest gain was 1.05 eV a cell, or 70% of their mean solution energy. With hydrogen on the faces, the levels depend on which of several nearly tied arrangements is lowest. In 33 of our first 94 watered films with several forms, those within 0.1 eV of each other differed by over 0.5 eV in the vacuum's step, and by up to 1.9 eV, or 30% of an ionisation energy. A doped film often has several nearly tied forms, and which is lowest can change the vacuum's step by 1 eV, or as much as its whole size."], "members": [{"member": "HfO2", "note": "Its record lists doubts. With the dopants in the middle, the bonds of a face's layer change by 0.50 Å, though the film passes our mark, so the values that count from it include that rearrangement. Its top is the polarisation's negative face.", "r²SCAN+rVV10": -0.43, "r²SCAN": -0.43, "PBEsol": -0.41, "LDA": -0.43}, {"member": "ZrO2", "note": "Its record lists doubts. With the dopants in the middle, the bonds of a face's layer change by 0.50 Å, though the film passes our mark, so the values that count from it include that rearrangement. Its top is the polarisation's negative face.", "r²SCAN+rVV10": -0.46, "r²SCAN": -0.46, "PBEsol": -0.44, "LDA": -0.44}, {"member": "Hf0.5Zr0.5O2", "note": "Its record lists doubts. With the dopants in the middle, the bonds of a face's layer change by 0.49 Å, though the film passes our mark, so the values that count from it include that rearrangement. Its top is the polarisation's negative face.", "r²SCAN+rVV10": -0.34, "r²SCAN": -0.34, "PBEsol": -0.34, "LDA": -0.34}], "agreement": {"margin": 0.05, "all methods": {"on_each_member's_sign": {"agree": 3, "disagree": 0}, "on_each_pair's_order": {"agree": 2, "disagree": 0, "too_close_to_tell": 1}}, "r²SCAN against r²SCAN+rVV10": {"on_each_member's_sign": {"agree": 3, "disagree": 0}, "on_each_pair's_order": {"agree": 2, "disagree": 0, "too_close_to_tell": 1}, "mean_difference": 0.0, "mean_absolute_difference_as_percent_of_the_mean_size": 0.0, "mean_absolute_difference_in_changes_between_members_as_percent_of_their_mean_size": 0.0}, "PBEsol against r²SCAN+rVV10": {"on_each_member's_sign": {"agree": 3, "disagree": 0}, "on_each_pair's_order": {"agree": 2, "disagree": 0, "too_close_to_tell": 1}, "mean_difference": 0.0133, "mean_absolute_difference_as_percent_of_the_mean_size": 3.3, "mean_absolute_difference_in_changes_between_members_as_percent_of_their_mean_size": 16.7}, "LDA against r²SCAN+rVV10": {"on_each_member's_sign": {"agree": 3, "disagree": 0}, "on_each_pair's_order": {"agree": 2, "disagree": 0, "too_close_to_tell": 1}, "mean_difference": 0.00667, "mean_absolute_difference_as_percent_of_the_mean_size": 1.6, "mean_absolute_difference_in_changes_between_members_as_percent_of_their_mean_size": 16.7}}}]}